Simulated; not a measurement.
{"formula": "Zn3In2Te6", "space_group": "R3", "property": "piezoelectric response", "method": {"name": "r²SCAN+rVV10, from the Berry phases and stresses of strained cells, the Born charges and the vibrations at Γ, at 0 K, with the response to a field in r²SCAN", "program": "dft", "known_error": "In our tests of r²SCAN on three crystals like wurtzite, d₃₃ was 2 to 20% from the measured one, and a soft crystal's coefficients, or those whose electrons' and atoms' parts largely cancel, can be much further off."}, "notes": ["The coefficients are the independent ones of one domain, in Voigt's notation, with x along a and y in the plane of a and b. e is for a held strain, and d for a free crystal. Both change sign in the inverted crystal.", "The values leave out spin–orbit coupling.", "The remaining notes are on the crystal's structure and ground state.", "The gap in r²SCAN+rVV10 is typically 20 to 30% too narrow, by our tests.", "With spin–orbit coupling a gap in r²SCAN+rVV10 is usually too narrow, so it needn't be nearer the real one than the gap without."], "caution": "Some of these results are doubtful; see the notes after them.", "structure": {"cell": {"a": 7.488, "c": 21.419}, "sites": [["Zn", "9b", 0.0026, 0.3141, 0], ["In", "3a", 0, 0, 0.1635], ["In", "3a", 0, 0, 0.4965], ["Te", "3a", 0, 0, 0.2959], ["Te", "3a", 0, 0, 0.6279], ["Te", "3a", 0, 0, 0.949], ["Te", "9b", 0.0006, 0.296, 0.7892]], "relaxed_in": "r²SCAN+rVV10", "starting_structure": "a calculated one, made by putting other elements into a structure from the Materials Project or the Crystallography Open Database and relaxing it with the learned potential PET-OMat"}, "values": {"largest_longitudinal_e_C_per_m2": 0.16, "largest_longitudinal_d_pC_per_N": 4.3, "largest_shear_d_pC_per_N": 8.0, "size_of_hydrostatic_d_pC_per_N": 0.7, "largest_longitudinal_g_mV_m_per_N": 42.6, "largest_thickness_coupling_k2_percent": 0.4, "largest_shear_thickness_coupling_k2_percent": 0.9, "largest_clamped_film_e31f_C_per_m2": 0.16, "largest_harvesting_figure_GPa": 0.26, "e_C_per_m2": {"e11": 0.11, "e14": 0.01, "e15": -0.09, "e22": 0.0, "e31": -0.05, "e33": 0.02}, "d_pC_per_N": {"d11": 2.8, "d14": 1.0, "d15": -5.6, "d22": 0.1, "d31": -0.6, "d33": 0.5}, "elastic_constants_GPa": {"C11": 66.6, "C12": 27.7, "C13": 16.8, "C33": 79.2, "C44": 15.1, "C14": 0.0, "C15": -0.5}}, "ground_state": {"method": "r²SCAN+rVV10", "program": "dft", "energy_above_hull_meV_per_atom": 19, "magnetic_order": "none"}, "notes_on_the_results": {"notes": ["The longitudinal e is largest in size along (x, y, z) = (−0.93, 0.00, 0.38), at −0.16 C/m². Of that, +0.19 comes from the electrons with the atoms held, and −0.35 from the atoms' shifts, to which the vibration at 169 cm⁻¹ (56% In and 42% Te, by kinetic energy) gives −0.32.", "A plate's most nearly longitudinal thickness vibration has a coupling k² of up to 0.4%, with the plate's normal along (x, y, z) = (−0.90, 0.00, 0.43). Along it, the static permittivity with the cell held is 11.2, and the stiffness against stretching is 62 GPa. A shear thickness vibration's k² is up to 0.9%, with the normal along (x, y, z) = (−0.02, 0.96, 0.29). Its motion is along (x, y, z) = (0.88, −0.08, 0.47), with an e of 0.13 C/m² in size and a stiffness at zero field of 19.3 GPa. The static permittivity along that normal is 11.1.", "In a film that its substrate holds in the plane, the transverse coefficient e₃₁,f, which is the charge on its faces for a stretch in the plane, is up to 0.16 C/m² in size, with the film's normal along (x, y, z) = (0.51, 0.84, 0.18). With that normal, e₃₁,f is +0.16 C/m² for a stretch along (x, y, z) = (0.85, −0.47, −0.23), against +0.09 for one across that. Of the +0.16, +0.09 comes from the electrons with the atoms held, and +0.07 from the atoms' shifts, to which the vibration at 169 cm⁻¹ (56% In and 42% Te, by kinetic energy) gives +0.36. The harvesting figure e₃₁,f²/ε is up to 0.26 GPa, with the normal along (x, y, z) = (0.51, 0.84, 0.18), where the film's relative permittivity is 11.2.", "In size, the largest longitudinal d is 4.3 pC/N, along (x, y, z) = (−0.92, 0.00, 0.39). The largest voltage coefficient g of a plate with electrodes on its faces, which is d over the free crystal's permittivity, both along its normal, is 42.6 mV m/N, along (x, y, z) = (−0.92, 0.00, 0.39). The largest shear coefficient of any cut is 8.0 pC/N in size, with the field along (x, y, z) = (0.00, 1.00, 0.03), and the shear in a plane that contains the field. The hydrostatic coefficient, which is the polarisation that an equal pressure on all sides gives, is 0.7 pC/N in size. For a field along the polar axis, in whichever sense gives the larger result, the least of the three principal strain coefficients is −0.5 pC/N. That is no further from zero than its error of 0.8 pC/N, so its sign isn't settled."]}, "run_times": {"this_property": ["r²SCAN+rVV10 finite-difference Γ-point phonons with their ground state (11 atoms, 81 k-points): 8.0 min on 4 vCPUs (Intel Xeon 6975P-C).", "r²SCAN DFPT permittivity and Born charges with their ground state (11 atoms, 81 k-points, 576-point k-mesh for the density and further k-points of its own for the field's response): 2.2 min on 16 vCPUs (Intel Xeon).", "r²SCAN+rVV10 single point with Berry-phase polarisation, 5 runs (11 atoms, 5×5×5 k-mesh): 41 to 92 s each on 4 vCPUs, summing to 5.0 min.", "Together these used 88 vCPU-minutes."]}}